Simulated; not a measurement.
{"formula": "ScPuO3", "space_group": "Pnma", "property": "magnetic ordering temperature, exchange couplings and magnons", "method": {"name": "r²SCAN+U (U = 1 eV on Pu) fit to collinear orders' energies, with a classical Monte Carlo", "program": "The DFT code and UppASD 6.0.2", "known_error": "Our tests had too few crystals with such spins to give its error."}, "notes": ["The couplings are from the energies of collinear orders, with the relaxed crystal held. 20 runs were made, in cells of up to 40 atoms. The k-meshes have 16 to 36 points.", "The Curie–Weiss temperature is much rougher than an ordering temperature, and can have the wrong sign where couplings compete.", "With the same couplings, quantum spins S would have mean-field and Curie–Weiss temperatures (S + 1)/S times as large as these classical ones.", "With a U the couplings and magnons may still be too strong. Classical spins order too low, which can hide that in the temperature.", "The remaining notes are on the crystal's structure and ground state.", "With spin–orbit coupling a gap in r²SCAN+U is usually too narrow, so it needn't be nearer the real one than the gap without.", "r²SCAN+U can choose the wrong magnetic order, or give one to a crystal that really has none."], "caution": "The crystal's structure or ground state is in some doubt; see the notes after the results.", "structure": {"cell": {"a": 5.788, "b": 7.963, "c": 5.612}, "sites": [["Sc", "4a", 0, 0, 0], ["Pu", "4c", 0.0493, 0.25, 0.491], ["O", "4c", 0.4622, 0.25, 0.6044], ["O", "8d", 0.1925, 0.5517, 0.6915]], "relaxed_in": "r²SCAN+U (U = 1 eV on Pu)", "starting_structure": "a calculated one from the Open Quantum Materials Database"}, "values": {"neel_temperature_K": null}, "ground_state": {"method": "r²SCAN+U", "program": "dft", "energy_above_hull_meV_per_atom": 0, "magnetic_order": "antiferromagnetic"}, "notes_on_the_results": {"notes": ["Because of the f moments of Pu, none of the figures below is given as a value.", "They are fitted to E = −Σ J e·e over pairs of unit vectors, so a positive J favours parallel spins. There are 10 couplings, out to 8.0 Å, which take in those of longer bonds. Of the couplings, 1 is too small to tell from none, and taken as none. The fit has no separate term for 2 bonds within that reach, the shortest at 6.99 Å, so their couplings are either missing or taken in by others. The fit misses the energies by 0.01 meV per spin, where those energies span 2.5 meV per spin. The spins are Pu 5.0 μB, by the orders' net moments. Spin–orbit coupling is left out, and the functional describes the f moments of Pu badly, so what follows may be far from the truth.", "The chief couplings in meV, each with the first atom's number of such neighbours and how their spins lie: Pu–Pu +0.01 (2 at 4.02 Å, opposed), −0.64 (2 at 4.10 Å, opposed), +0.09 (4 at 5.40 Å, parallel), +0.29 (2 at 5.61 Å, parallel), +0.14 (2 at 5.79 Å, parallel), +0.12 (4 at 5.98 Å, parallel), −0.19 (2 at 6.56 Å, opposed), −0.06 (2 at 6.82 Å, opposed), +0.01 (2 at 7.96 Å, parallel).", "All of one atom's couplings add up to: Pu +3.50 meV. In such a sum each counts as positive where it favours this order. In the model, parallel spins lie 1.8 meV per spin above this order, with the structure held.", "In the model this order is stable against every small turn, so no spiral, canting or other order lies lower.", "In a classical Monte Carlo (UppASD) it orders at 11 K, against 14 K in mean field. The Curie–Weiss temperature is −0.06 K for these classical spins.", "Magnons, by UppASD's linear spin-wave theory without anisotropy: their band is 1.8 meV wide, and long waves travel at 0.50 km/s in the fastest direction and 0.38 in the slowest.", "The remaining notes are on the crystal's structure and ground state.", "The ground state's moments on plutonium are the spins alone, without the orbital moments that spin–orbit coupling brings. The real moments on plutonium, and their order, may be quite different, or they may vanish."]}, "run_times": {"this_property": ["r²SCAN+U single point, 10 runs (spin-polarised): from 25 s (20 atoms, 36 k-points) to 3.9 min (40 atoms, 16 k-points) on 4 vCPUs, summing to 23 min.", "r²SCAN+U single point, 10 runs (40 atoms, spin-polarised): from 19 s (16 k-points) to 76 s (18 k-points) on 16 vCPUs, summing to 7.3 min.", "UppASD, classical Heisenberg Monte Carlo temperature scan with the model's ground state and spin waves (4 spins and 44 couplings per cell, supercells of some thousands of spins): 32 s on 16 vCPUs (AMD EPYC).", "Together these used 3.7 vCPU-hours."]}}